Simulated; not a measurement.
{"formula": "KCrSn2Cl8", "space_group": "P-1", "property": "orbital make-up of the electronic states", "method": {"name": "r²SCAN+U+rVV10 (U = 1 eV on Cr), with Löwdin's projections of the states", "program": "our DFT code", "known_error": "In our tests on eleven compounds of Cr to Ni, VASP's U, which acts on other orbitals than our DFT code's, gave the d states 1 to 9 points more of the valence edge, in one made the lowest empty state another band's, and moved the d states' centre up by up to 0.4 eV and the anion's p down by up to 0.6 in the five where those were compared, while another choice of orbitals often changes a share by 10 to 60% of itself."}, "notes": ["Our DFT code projects the states on free atoms' orbitals, made orthogonal by Löwdin's method, and our own script averages over energy, so counts and shares are approximate.", "A shell's centre is the mean energy of the middle 80% of its filled states, over all its element's atoms, and its marks are the means around their 10% and 90% points. Its count includes its share of the bonds, so a formally empty shell has one too.", "Energies are from the valence-band top, and states are counted down to −17 eV. A shell may have gaps between its marks, so its centre is a mean and needn't be a level. Weight in a distant band can pull a mark far out, and the centre too.", "The U lowers the filled states of the shell that it acts on and raises the empty ones, so these figures depend on its size.", "The shares of the highest filled and the lowest empty state are means over any states that are degenerate with them. Those within 0.3 eV can differ, since a flatter band nearby can outweigh that state.", "The rest of the states lies in shells that aren't named, such as most elements' outer s, or in no orbital, as between the atoms. Most metals' empty p shells aren't projected on, so their neighbours' counts and shares take in part of that weight.", "These states are calculated without spin–orbit coupling, which would split Sn 5p.", "The remaining notes are on the crystal's structure and ground state.", "In our tests on five chlorides and bromides, the gap in r²SCAN with a U was up to 1.5 eV too narrow.", "r²SCAN+U+rVV10 can choose the wrong magnetic order, or give one to a crystal that really has none."], "caution": "The crystal's structure or ground state is in some doubt; see the notes after the results.", "values": {"filled_shells": {"K 3p": {"electrons_per_atom": 6.0, "centre_eV": -12.27, "lower_mark_eV": -12.3, "upper_mark_eV": -12.2}, "Cr 3d": {"electrons_per_atom": 4.5, "centre_eV": -2.61, "lower_mark_eV": -5.4, "upper_mark_eV": -0.9}, "Sn 5s": {"electrons_per_atom": 1.9, "centre_eV": -4.34, "lower_mark_eV": -7.3, "upper_mark_eV": -0.3}, "Sn 5p": {"electrons_per_atom": 1.3, "centre_eV": null, "lower_mark_eV": null, "upper_mark_eV": -1.0}, "Cl 3p": {"electrons_per_atom": 5.5, "centre_eV": -2.4, "lower_mark_eV": -4.2, "upper_mark_eV": -0.9}}, "shares_within_0.3_eV_of_the_valence_band_top_percent": {"Cl 3p": 61, "Sn 5s": 28, "Sn 5p": 6, "Cr 3d": 4, "the rest": 1}, "shares_within_0.3_eV_of_the_conduction_band_bottom_percent": {"Cr 3d": 60, "Cl 3p": 32, "Sn 5p": 2, "the rest": 6}, "shares_of_the_highest_filled_state_percent": {"Cl 3p": 65, "Sn 5s": 29, "Sn 5p": 5, "the rest": 1}, "shares_of_the_lowest_empty_state_percent": {"Cr 3d": 63, "Cl 3p": 30, "Sn 5p": 1, "the rest": 6}, "other_spins_edge_below_the_valence_band_top_eV": 0.0, "other_spins_edge_above_the_conduction_band_bottom_eV": 1.09, "top_and_bottom_have_opposite_spins": true}, "structure": {"cell": {"a": 6.385, "b": 6.483, "c": 8.133, "alpha": 88.26, "beta": 71.7, "gamma": 97.18}, "sites": [["K", "1a", 0, 0, 0], ["Cr", "1b", 0, 0, 0.5], ["Sn", "2i", 0.3577, 0.4587, 0.2742], ["Cl", "2i", 0.0994, 0.7046, 0.6128], ["Cl", "2i", 0.2176, 0.2094, 0.6326], ["Cl", "2i", 0.2536, 0.5638, 0.0011], ["Cl", "2i", 0.317, 0.0404, 0.2413]], "relaxed_in": "r²SCAN+U+rVV10 (U = 1 eV on Cr)", "starting_structure": "a calculated one from the Alexandria database"}, "ground_state": {"method": "r²SCAN+U+rVV10", "program": "our DFT code", "energy_above_hull_meV_per_atom": 34, "magnetic_order": "ferromagnetic", "kind_of_order_is_decided_in_this_method": false}, "notes_on_the_results": {"notes": ["Part of Sn 5p lies far down, among the s bands, which pull its lower mark down to −14.8 eV, and can pull its centre too, which comes out at −4.63 eV, so neither is given as a value.", "The highest energy at which K 3p holds most of the states is −12.17 eV, and the next band begins 5.40 eV above that.", "The remaining notes are on the crystal's structure and ground state.", "The crystal's relaxation moved far from the starting structure.", "The magnetic order is undecided, since the lowest states are too close to rank with confidence.", "The gap depends on the order: in r²SCAN+U+rVV10 and on the same k-points, another state, with opposed spins and no net moment, has a gap that is 0.07 eV wider."]}, "run_times": {"this_property": ["Our DFT code, r²SCAN+U+rVV10 single point with density of states (12 atoms, 4×4×4 k-mesh, 648-point k-mesh for the density of states, spin-polarised): 52 s on 16 vCPUs (AMD EPYC)."]}}